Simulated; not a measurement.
{"material": "amorphous SiO₂/largely crystalline HfO₂ with an oxide layer of 75% Ga and 25% W", "family": "dipole layers between amorphous silica and largely crystalline hafnia", "design": {"dopant": "W", "codopant": "Ga", "share": 75}, "added_cations_1e14_per_cm2": {"Ga": 5.44, "W": 1.81}, "method": "Learned potentials made this structure. NEP89 quenched the two films, and PET-MAD relaxed them, and then, with every mass set to 25 u, melted the middle of the stack at 5000 K, held it at 3200 K for 4.5 ps, cooled it to 1400 K in 9 ps and then to 100 K, and relaxed it. r²SCAN at 500 eV (PAW, Γ point, dipole correction) then relaxed it for up to 12 steps, towards 0.12 eV/Å. Atoms tagged 0 stayed where the potentials put them, and those tagged 2 moved as one body. The undoped stacks' and crystalline oxides' values were calculated beforehand in the DFT code, with the same PAW files. A threshold shift is the vacuum step of a blank, which is the same stack with a layer of HfO₂, less this stack's.", "check_against_measurements": "This method missed its check: for six elements, differences between mean shifts were 0.32 V off, where 0.25 was allowed and predicting no change gives 0.44. That supports a large change's direction, and not its size. The other quantities are unchecked. No measured shift was compared for Ga. No measured shift was compared for W.", "limits": "There is no silicon channel, gate metal or fixed charge, and the layer was put at the interface by hand. The potentials have no explicit long-range electrostatics. PET-MAD's energies favour large dipoles more than r²SCAN's do, so it probably exaggerates differences between layers. The slab's free faces can set its gap. The melt's height is fixed by an assumed volume for each oxide, which the added thickness mostly repeats.", "note": "This is one small glass. Its step scatters from glass to glass by 0.6 to 1.2 V, depending on the layer, so only the mean of many is a prediction. A state's shares are as the DFT code divides it among the atoms, and another division would give other shares.", "zero_of_the_shifts": "The blank only adds HfO₂ to HfO₂, which should shift nothing, yet its vacuum step lies 0.26 ± 0.05 V from that of the stack with no layer, for an unknown cause. So the zero of these shifts is unsure by about that much, and those from the blank were mostly more negative than the measured ones.", "threshold_shift_of_all_cells_V": {"mean": 0.185, "standard_error": 0.071, "cells": 127, "mean_from_the_stack_with_no_layer": 0.453}, "r2SCAN": {"vacuum_step_hafnia_less_silica_eV": -1.169, "slab_gap_eV": 2.411, "highest_filled_state_shares": {"O": 0.95, "Si": 0.0, "Hf": 0.05, "W": 0.0, "Ga": 0.0}, "lowest_empty_state_shares": {"O": 0.38, "Si": 0.01, "Hf": 0.01, "W": 0.54, "Ga": 0.05}, "threshold_shift_V": -0.755, "largest_force_left_eV_per_angstrom": 0.046, "dopants": {"Ga": {"effective_coordination_number": 3.9, "oxygen_bond_angstrom": 1.844, "share_of_its_oxygens_on_Si": 0.52, "share_of_its_oxygens_on_Hf": 0.57}, "W": {"effective_coordination_number": 4.35, "oxygen_bond_angstrom": 1.82, "share_of_its_oxygens_on_Si": 0.22, "share_of_its_oxygens_on_Hf": 0.44}}, "Si_O_Si_bridges": 40, "oxygens_on_one_Si": 16, "O_O_bonds": 0}, "structure_from_the_learned_potentials": {"cell_angstrom": [10.5, 10.5, 29.0], "elements": "O O O O O Si O Si O O O O Si O Si O Si O Si O O O O Si O Si Si Si O Si O O O Si O Si Si O Si Si O O Si O O Si O Si O O O O O O O Si Si O O O O Si O O O O O O Si O O Si O O O O Hf O Hf Hf Hf Hf O O O O O O O Hf O O O O O O Hf O Hf Hf O O O O O O Hf O O O O Hf O Hf O O O Hf O Hf O O O O Hf O O O O O Hf Hf Hf O O Hf Hf O O Hf O Hf Hf Hf W Ga O O W O O Ga O Ga O O O O O O Ga O Ga O O Ga O", "tags": "11101000101010011001111111101001000111111101001000110011101000000100001011211122222121222121112122121111212211212121222222112212221211111211211211111111111111111111111", "positions_angstrom": [[4.212, 1.66, 10.415], [2.282, 7.621, 9.719], [5.268, 4.788, 12.315], [7.817, 4.798, 7.963], [0.774, 5.113, 11.675], [1.522, 1.25, 6.212], [5.402, 3.393, 7.706], [4.64, 0.647, 6.343], [6.022, 10.007, 12.891], [2.52, 8.545, 5.392], [4.246, 4.575, 9.767], [1.077, 5.396, 6.693], [4.542, 0.401, 9.439], [9.558, 6.74, 7.924], [8.636, 4.002, 6.807], [9.624, 1.108, 9.563], [2.629, 7.541, 11.277], [3.071, 0.876, 6.098], [10.462, 2.067, 8.566], [7.809, 8.922, 11.274], [1.353, 7.638, 12.28], [7.677, 6.772, 9.821], [3.605, 8.777, 11.561], [0.28, 6.423, 12.478], [9.413, 6.985, 11.878], [10.161, 5.428, 15.414], [6.823, 10.176, 11.391], [1.106, 8.886, 6.11], [9.74, 3.044, 11.836], [4.436, 5.568, 5.711], [0.708, 10.421, 5.649], [0.738, 3.122, 9.65], [4.964, 9.688, 5.71], [10.241, 6.297, 6.505], [1.336, 2.779, 5.607], [5.833, 5.971, 13.261], [3.959, 4.711, 11.341], [10.084, 0.363, 13.023], [3.337, 1.871, 11.77], [9.54, 0.06, 14.564], [3.295, 6.132, 11.614], [9.439, 4.946, 9.942], [2.011, 4.146, 6.239], [1.824, 1.565, 14.996], [1.316, 8.785, 7.736], [4.153, 4.334, 8.191], [1.986, 1.005, 11.919], [5.995, 3.208, 6.182], [0.04, 7.7, 5.727], [4.352, 5.691, 7.332], [0.144, 6.192, 14.074], [9.949, 6.685, 16.509], [7.597, 3.036, 6.076], [9.241, 5.176, 5.837], [3.119, 10.136, 9.341], [10.457, 4.004, 10.769], [7.964, 7.325, 11.31], [9.753, 3.099, 7.548], [6.948, 6.737, 12.414], [5.626, 4.54, 5.317], [3.855, 8.33, 7.631], [4.02, 8.399, 6.001], [4.667, 7.1, 5.265], [5.421, 1.825, 5.578], [1.115, 1.322, 7.757], [5.74, 10.1, 10.197], [2.792, 3.655, 7.592], [5.012, 0.698, 7.928], [2.661, 8.774, 8.653], [3.067, 4.83, 5.197], [0.673, 7.578, 19.167], [8.626, 5.834, 8.893], [8.983, 8.413, 19.995], [5.769, 0.412, 20.223], [2.236, 2.002, 23.802], [9.297, 3.182, 19.694], [4.091, 9.789, 19.653], [4.282, 0.368, 18.016], [7.486, 8.4, 23.375], [2.234, 5.814, 22.279], [0.486, 8.401, 23.377], [0.486, 3.15, 23.377], [7.486, 6.927, 21.987], [9.238, 0.394, 20.11], [0.485, 9.652, 21.792], [0.357, 9.541, 14.886], [0.486, 1.678, 21.987], [5.737, 7.255, 23.801], [0.486, 4.401, 21.794], [3.715, 7.5, 15.514], [9.234, 9.694, 23.748], [9.017, 5.73, 20.13], [2.141, 10.378, 20.008], [9.54, 1.416, 15.434], [9.235, 2.002, 23.8], [3.677, 3.088, 17.816], [3.986, 8.4, 23.378], [7.485, 1.677, 21.986], [6.871, 9.548, 16.408], [5.735, 5.813, 22.279], [7.058, 2.454, 14.034], [0.753, 4.937, 18.443], [5.298, 3.27, 15.862], [3.686, 7.991, 18.794], [2.235, 7.253, 23.803], [8.716, 4.679, 15.123], [5.734, 0.564, 22.276], [9.235, 7.253, 23.802], [2.04, 7.684, 16.591], [4.174, 5.588, 17.946], [3.983, 4.4, 21.796], [7.528, 4.321, 19.681], [7.485, 9.651, 21.791], [2.252, 6.67, 18.531], [3.984, 9.65, 21.794], [10.19, 9.398, 17.687], [2.233, 9.695, 23.751], [2.235, 0.565, 22.277], [0.486, 6.928, 21.988], [9.236, 0.565, 22.276], [5.735, 2.004, 23.802], [5.735, 4.445, 23.753], [2.143, 3.03, 20.03], [7.537, 8.253, 17.9], [7.485, 3.149, 23.377], [3.986, 1.678, 21.988], [5.698, 0.546, 15.656], [3.985, 6.926, 21.991], [7.483, 4.4, 21.794], [2.232, 4.444, 23.754], [5.749, 7.007, 18.492], [9.236, 5.814, 22.278], [7.47, 9.796, 19.664], [5.694, 5.543, 20.104], [5.372, 8.007, 16.524], [1.815, 0.171, 13.724], [4.035, 4.15, 19.642], [9.235, 4.443, 23.75], [2.669, 5.638, 20.14], [9.143, 7.014, 18.629], [5.736, 9.695, 23.75], [0.241, 9.615, 19.646], [5.468, 1.824, 17.555], [3.986, 3.149, 23.378], [0.562, 3.368, 19.233], [4.551, 8.928, 13.031], [3.255, 9.227, 14.348], [5.893, 3.101, 19.189], [7.142, 3.711, 15.303], [7.416, 5.719, 18.178], [3.409, 5.582, 15.322], [3.908, 4.335, 16.483], [7.069, 0.36, 17.875], [5.718, 1.132, 13.933], [3.086, 3.463, 11.854], [7.594, 1.033, 11.609], [4.103, 1.345, 13.14], [7.51, 3.006, 16.876], [0.626, 2.26, 17.834], [5.877, 8.44, 19.814], [0.369, 8.414, 16.356], [6.296, 5.311, 14.667], [0.497, 2.391, 15.944], [4.863, 7.227, 13.727], [8.222, 9.688, 14.95], [9.391, 1.331, 11.405], [0.621, 4.216, 15.814]]}, "structure_after_r2SCAN": {"cell_angstrom": [10.5, 10.5, 29.0], "elements": "O O O O O Si O Si O O O O Si O Si O Si O Si O O O O Si O Si Si Si O Si O O O Si O Si Si O Si Si O O Si O O Si O Si O O O O O O O Si Si O O O O Si O O O O O O Si O O Si O O O O Hf O Hf Hf Hf Hf O O O O O O O Hf O O O O O O Hf O Hf Hf O O O O O O Hf O O O O Hf O Hf O O O Hf O Hf O O O O Hf O O O O O Hf Hf Hf O O Hf Hf O O Hf O Hf Hf Hf W Ga O O W O O Ga O Ga O O O O O O Ga O Ga O O Ga O", "tags": "11101000101010011001111111101001000111111101001000110011101000000100001011211122222121222121112122121111212211212121222222112212221211111211211211111111111111111111111", "positions_angstrom": [[4.179, 1.695, 10.367], [2.283, 7.616, 9.714], [5.399, 4.834, 12.242], [7.817, 4.798, 7.963], [0.832, 5.16, 11.567], [1.522, 1.25, 6.212], [5.402, 3.393, 7.706], [4.64, 0.647, 6.343], [6.045, 10.063, 12.827], [2.52, 8.545, 5.392], [4.272, 4.568, 9.761], [1.077, 5.396, 6.693], [4.518, 0.417, 9.425], [9.558, 6.74, 7.924], [8.636, 4.002, 6.807], [9.618, 1.114, 9.55], [2.71, 7.546, 11.251], [3.071, 0.876, 6.098], [10.462, 2.067, 8.566], [7.781, 8.941, 11.242], [1.477, 7.638, 12.313], [7.674, 6.781, 9.808], [3.692, 8.785, 11.471], [0.333, 6.47, 12.364], [9.586, 7.162, 11.644], [10.137, 5.363, 15.259], [6.834, 10.222, 11.332], [1.106, 8.886, 6.11], [9.788, 3.075, 11.836], [4.436, 5.568, 5.711], [0.708, 10.421, 5.649], [0.749, 3.127, 9.628], [4.964, 9.688, 5.71], [10.241, 6.297, 6.505], [1.336, 2.779, 5.607], [5.975, 5.993, 13.215], [4.044, 4.73, 11.34], [10.061, 0.354, 12.898], [3.308, 1.905, 11.722], [9.506, 0.056, 14.433], [3.386, 6.151, 11.596], [9.412, 4.928, 9.943], [2.011, 4.146, 6.239], [1.795, 1.513, 14.897], [1.316, 8.785, 7.736], [4.153, 4.334, 8.191], [1.938, 1.069, 11.839], [5.995, 3.208, 6.182], [0.04, 7.7, 5.727], [4.352, 5.691, 7.332], [0.037, 6.17, 13.92], [9.857, 6.612, 16.336], [7.597, 3.036, 6.076], [9.241, 5.176, 5.837], [3.096, 10.149, 9.328], [10.478, 4.021, 10.742], [8.049, 7.362, 11.268], [9.753, 3.099, 7.548], [7.221, 6.667, 12.469], [5.626, 4.54, 5.317], [3.855, 8.33, 7.631], [4.02, 8.399, 6.001], [4.667, 7.1, 5.265], [5.421, 1.825, 5.578], [1.115, 1.322, 7.757], [5.731, 10.133, 10.165], [2.792, 3.655, 7.592], [5.012, 0.698, 7.928], [2.661, 8.774, 8.653], [3.067, 4.83, 5.197], [0.512, 7.539, 18.876], [8.626, 5.834, 8.893], [8.831, 8.316, 19.75], [5.562, 0.309, 19.941], [2.029, 1.887, 23.53], [9.065, 3.076, 19.531], [3.883, 9.686, 19.399], [4.026, 0.266, 17.751], [7.278, 8.284, 23.104], [2.027, 5.698, 22.008], [0.278, 8.285, 23.106], [0.278, 3.034, 23.106], [7.279, 6.811, 21.716], [9.04, 0.299, 19.848], [0.278, 9.536, 21.521], [0.317, 9.519, 14.722], [0.279, 1.563, 21.716], [5.529, 7.139, 23.53], [0.279, 4.286, 21.523], [3.63, 7.402, 15.28], [9.026, 9.578, 23.477], [8.78, 5.622, 19.874], [1.95, 10.314, 19.772], [9.508, 1.419, 15.285], [9.027, 1.887, 23.529], [3.472, 3.012, 17.53], [3.779, 8.284, 23.107], [7.277, 1.562, 21.715], [6.778, 9.471, 16.2], [5.527, 5.698, 22.008], [7.058, 2.437, 13.979], [0.469, 4.869, 18.324], [5.243, 3.215, 15.702], [3.466, 7.896, 18.566], [2.028, 7.138, 23.532], [8.738, 4.533, 15.028], [5.527, 0.449, 22.005], [9.028, 7.137, 23.531], [1.914, 7.538, 16.302], [3.966, 5.527, 17.635], [3.776, 4.284, 21.524], [7.312, 4.196, 19.385], [7.278, 9.535, 21.52], [2.064, 6.572, 18.261], [3.776, 9.534, 21.522], [10.035, 9.387, 17.416], [2.026, 9.579, 23.48], [2.027, 0.449, 22.006], [0.278, 6.812, 21.717], [9.028, 0.449, 22.004], [5.528, 1.888, 23.53], [5.527, 4.33, 23.482], [1.979, 2.961, 19.824], [7.407, 8.168, 17.661], [7.278, 3.034, 23.106], [3.778, 1.562, 21.717], [5.58, 0.485, 15.499], [3.778, 6.811, 21.72], [7.276, 4.285, 21.523], [2.025, 4.329, 23.483], [5.569, 6.909, 18.235], [9.028, 5.698, 22.007], [7.29, 9.683, 19.419], [5.487, 5.441, 19.824], [5.221, 7.966, 16.34], [1.796, 0.143, 13.608], [3.816, 4.048, 19.383], [9.027, 4.327, 23.479], [2.475, 5.553, 19.866], [8.977, 6.907, 18.402], [5.528, 9.58, 23.479], [0.06, 9.55, 19.382], [5.244, 1.694, 17.37], [3.778, 3.034, 23.107], [0.342, 3.298, 19.119], [4.595, 8.973, 12.961], [3.228, 9.178, 14.207], [5.642, 2.983, 18.992], [7.106, 3.68, 15.277], [7.219, 5.636, 17.899], [3.406, 5.494, 14.959], [3.764, 4.25, 16.191], [6.89, 0.27, 17.665], [5.701, 1.178, 13.83], [3.162, 3.502, 11.888], [7.59, 1.089, 11.524], [4.063, 1.305, 13.062], [7.431, 3.031, 16.883], [0.428, 2.223, 17.693], [5.685, 8.341, 19.543], [0.27, 8.351, 16.16], [6.343, 5.326, 14.652], [0.472, 2.377, 15.817], [5.009, 7.271, 13.607], [8.175, 9.694, 14.789], [9.396, 1.374, 11.376], [0.683, 4.212, 15.661]]}, "run_times": ["melt and quench of 2 cells with the learned potential PET-MAD, 64 runs (167 atoms): 2,090 to 6,713 s each on 4 vCPUs (AMD EPYC, Intel Xeon).", "r²SCAN relaxation, 127 runs (167 atoms): 114 to 1,337 s each on 16 vCPUs (AMD EPYC, Intel Xeon).", "HSE06 single point, 4 runs (167 atoms): 432 to 1,443 s each on 16 vCPUs (AMD EPYC, Intel Xeon)."]}